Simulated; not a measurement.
{"formula": "HfWMn2", "space_group": "P4/mmm", "property": "orbital make-up of the electronic states", "method": {"name": "r²SCAN, with Löwdin's projections of the states", "program": "our DFT code", "known_error": "In our tests on 61 crystals, our DFT code and VASP agreed within 0.05 eV on a centre and 1 point on a share nine times in ten, but another choice of orbitals often changes a share by 10 to 60% of itself, and typically moves a centre by 0.1 eV, or by 0.3 for an early metal's d and 0.7 for a metal's p."}, "notes": ["Our DFT code projects the states on free atoms' orbitals, made orthogonal by Löwdin's method, and our own script averages over energy, so counts and shares are approximate.", "A shell's centre is the mean energy of the middle 80% of its filled states, over all its element's atoms, and its marks are the means around their 10% and 90% points. Its count includes its share of the bonds, so a formally empty shell has one too.", "Energies are from the Fermi level, and states are counted down to −12 eV, or −17 for Hf 5d and W 5d. A shell may have gaps between its marks, so its centre is a mean and needn't be a level. Weight in a distant band can pull a mark far out, and the centre too.", "Densities of states are of both spins, and are converged to about 5%, except beside narrow peaks and in dips. Those at the Fermi level are averaged over about 0.1 eV, so beside a steep edge they take in its tail.", "The rest of the states lies in shells that aren't named, such as most elements' outer s, or in no orbital, as between the atoms. Most metals' empty p shells aren't projected on, so their neighbours' counts and shares take in part of that weight.", "These states are calculated without spin–orbit coupling, which would split Hf 5d and W 5d."], "structure": {"cell": {"a": 3.04, "c": 6.173}, "sites": [["Hf", "1a", 0, 0, 0], ["W", "1b", 0, 0, 0.5], ["Mn", "2h", 0.5, 0.5, 0.2681]], "relaxed_in": "r²SCAN", "starting_structure": "a calculated one from the Alexandria database"}, "values": {"filled_shells": {"Hf 5d": {"electrons_per_atom": 3.2, "centre_eV": -2.53, "lower_mark_eV": -4.6, "upper_mark_eV": -1.1}, "W 5d": {"electrons_per_atom": 4.9, "centre_eV": -3.29, "lower_mark_eV": -4.9, "upper_mark_eV": -1.5}, "Mn 3d": {"electrons_per_atom": 6.0, "centre_eV": -1.93, "lower_mark_eV": -3.9, "upper_mark_eV": -0.8}}, "states_at_the_fermi_level_per_eV_per_atom": 0.25, "mean_states_per_eV_per_atom_in_ranges_from_the_fermi_level": {"−1.5 to 0 eV": 1.11, "−0.3 to 0 eV": 0.19, "0 to 0.3 eV": 0.27, "0 to 1.5 eV": 1.14}, "shares_at_the_fermi_level_percent": {"Mn 3d": 45, "W 5d": 16, "Hf 5d": 14, "the rest": 25}, "states_at_the_fermi_level_per_eV_per_atom_of_its_element": {"Hf 5d": 0.14, "W 5d": 0.16, "Mn 3d": 0.23}}, "ground_state": {"method": "r²SCAN", "program": "our DFT code", "energy_above_hull_meV_per_atom": 198, "magnetic_order": "none"}, "notes_on_the_results": {"notes": ["Within 1.5 eV of the Fermi level the density of states, per eV and atom and averaged over about 0.1 eV, is highest (2.32) at +1.10 eV. Within 1.5 eV of the Fermi level it is lowest (0.18) at −0.15 eV.", "The remaining notes are on the crystal's structure and ground state.", "Spin–orbit coupling takes the ground state's density of states at the Fermi level from 0.25 to 0.20 per eV per atom."]}, "run_times": {"this_property": ["Our DFT code, r²SCAN single point with density of states (4 atoms, 864 k-points, 5,324-point k-mesh for the density of states): 45 s on 4 vCPUs (Intel Xeon)."]}}